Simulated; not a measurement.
{"formula": "V2O5", "space_group": "C2/m", "property": "Bader charges", "method": {"name": "r²SCAN, with Bader's analysis of the density", "program": "our DFT code", "known_error": "In our tests on over 100 crystals, our DFT code's and VASP's mean charges of an element differed by 0.01 e in the median, and by about 0.3 e at most, in perchlorates, where our DFT code's match a calculation with all the electrons."}, "notes": ["Sites are numbered by element in the order of the structure's list, and are given only where an element's atoms differ by 0.05 e or more.", "A Bader charge is not an oxidation state: in a salt it's usually smaller, and in an alloy it also counts how the atoms share the space.", "Our own script averages the atoms' charges, and gives any maximum of the density on a bond between two like atoms of a non-metal or metalloid to those atoms.", "The remaining notes are on the crystal's structure and ground state.", "In our tests on thirteen oxides of pentavalent V, the gap in r²SCAN was from 13% narrower than the measured one to 30% wider, and more often wider."], "caution": "The crystal's structure or ground state is in some doubt; see the notes after the results.", "structure": {"cell": {"a": 11.46, "b": 3.545, "c": 4.395, "beta": 90.1}, "sites": [["V", "4i", 0.1483, 0, 0.1108], ["O", "2a", 0, 0, 0], ["O", "4i", 0.1456, 0, 0.4688], ["O", "4i", 0.3186, 0, -0.0035]], "relaxed_in": "r²SCAN", "starting_structure": "a calculated one from the Open Quantum Materials Database"}, "values": {"mean_charges_e": {"V": 2.32, "O": -0.93}, "charges_of_unlike_sites_e": {"O1": -0.98, "O2": -0.73, "O3": -1.1}, "mean_basin_volumes_Å3": {"V": 6.9, "O": 14.7}}, "ground_state": {"method": "r²SCAN", "program": "our DFT code", "energy_above_hull_meV_per_atom": 13, "magnetic_order": "none"}, "notes_on_the_results": {"notes": ["The basins leave out 2% of the cell, where the density is under 0.001 electrons per bohr³.", "The remaining notes are on the crystal's structure and ground state.", "The crystal lies 13 meV per atom above another structure of this formula, one from our own calculations in space group P4/n."]}, "run_times": {"this_property": ["Our DFT code, r²SCAN single point with Bader charges (7 atoms, 480 k-points): 14 s on 4 vCPUs (AMD EPYC)."]}}